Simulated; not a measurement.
{"formula": "ScMo", "space_group": "P4/nmm", "property": "electron–phonon coupling and superconductivity", "method": {"name": "Harmonic phonons and their coupling to the electrons by linear response in r²SCAN, without spin–orbit coupling, and then the isotropic Eliashberg equations, with an assumed μ* of 0.13, the conventional value (arXiv:cond-mat/9604124), which we take at the phonons' root mean square energy", "program": "dft", "known_error": "In our tests on 39 superconductors it gave 0.3 to 5.5 times the measured transition temperature, and typically 1.3 times, on 20 its λ was typically 1.5 times the value inferred from experiment, and a few metals that hardly superconduct, or don't, got transitions of up to 12 K."}, "notes": ["The mesh of phonons stands for a supercell 12 Å wide. The electrons' smearing of 0.4 eV, with which the phonons were calculated, can hide a weak charge-density wave. For the sums over the Fermi surface, the phonons and their coupling were interpolated onto a much denser mesh.", "With an eighth of the points on the mesh for the Fermi surface, λ comes out within 1%. The full mesh's density of states is within 3% of the converged one. The phonons' own mesh wasn't refined. At q = (0, 0, 0.5), q = (0.5, 0, 0.5) and q = (0.5, 0.5, 0.5) in the reciprocal axes of the cell that is given, where a distortion would double the primitive cell, the phonons are merely interpolated, so an instability there could be missed.", "A transition temperature of zero means that none was found down to 0.1 K."], "structure": {"origin_choice": 2, "cell": {"a": 3.218, "c": 7.548}, "sites": [["Sc", "2c", 0.25, 0.25, 0.1739], ["Mo", "2c", 0.25, 0.25, 0.5921]], "relaxed_in": "r²SCAN", "starting_structure": "a calculated one from the Alexandria database"}, "values": {"electron_phonon_coupling_lambda": 0.26, "lambda_by_the_element_that_moves": {"Sc": 0.12, "Mo": 0.14}, "three_lowest_branches_share_of_lambda_percent": 33, "most_strongly_coupled_share_of_the_zone_that_gives_half_of_lambda_percent": 37, "superconducting_temperature_K": 0.0, "superconducting_temperature_at_other_mu_star_K": {"0.10": 0, "0.16": 0}, "superconducting_temperature_anisotropic_K": 0.0, "sommerfeld_coefficient_with_phonon_enhancement_mJ_per_K2_per_mol_of_formula_units": 3.9, "states_of_both_spins_at_fermi_level_per_eV_per_atom": 0.65, "plasma_energy_eV": 3.9, "root_mean_square_fermi_speed_1e6_m_per_s": 0.41, "coupling_weighted_logarithmic_mean_phonon_energy_meV": 19, "coupling_weighted_root_mean_square_phonon_energy_meV": 23, "lambda_times_mean_square_phonon_energy_meV2": 130, "phonon_energy_below_which_half_of_lambda_lies_meV": 22, "highest_phonon_energy_meV": 34}, "ground_state": {"method": "r²SCAN", "program": "dft", "energy_above_hull_meV_per_atom": 19, "magnetic_order": "none"}, "run_times": {"this_property": ["r²SCAN single point (4 atoms, 100 k-points): 3 s on 4 vCPUs (Intel Xeon 6975P-C).", "r²SCAN relaxation, 2 runs (4 atoms): 6 s (486 k-points, 5 steps) and 17 s (2,700 k-points, 4 steps) on 4 vCPUs (Intel Xeon 6975P-C).", "r²SCAN DFPT electron–phonon coupling with its ground state, Boltzmann resistivity and Eliashberg equations (4 atoms, 432 k-points, 16-point q-mesh, 8,192-point fine k- and q-mesh): 16 min on 16 vCPUs (Intel Xeon).", "Together these used 4.4 vCPU-hours."]}}